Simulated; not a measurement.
{"formula": "Ge2ON2", "space_group": "Cc", "property": "elastic stiffness", "method": {"name": "r²SCAN, from the stresses under strains of about 1% with the atoms relaxed, at 0 K", "program": "dft", "known_error": "In our tests of r²SCAN on semiconductors and insulators without moments, the bulk modulus was typically 6% from the measured one (167 crystals), and the shear modulus 4%, mostly too high (57)."}, "notes": ["The constants are the independent ones, in Voigt's notation, with x along a and y in the plane of a and b.", "The first three moduli are a polycrystal's, as Hill's means of Reuss's and Voigt's bounds, and they give the sound speeds and the Debye temperature. The hydrostatic bulk modulus is a single crystal's, in the limit of zero pressure. The minimum conductivity is Cahill's estimate of what vibrations alone would carry in the same solid fully disordered, at high temperature, and isn't the crystal's.", "An elastically stable crystal can still have unstable vibrations.", "The remaining notes are on the crystal's structure and ground state.", "The gap in r²SCAN is typically 20 to 30% too narrow, by our tests."], "caution": "The crystal's structure or ground state is in some doubt; see the notes after the results.", "values": {"bulk_modulus_GPa": 107, "shear_modulus_GPa": 66.9, "young_modulus_GPa": 166, "poisson_ratio": 0.24, "elastically_stable": true, "elastic_constants_GPa": {"C11": 175, "C12": 61.6, "C13": 58.6, "C22": 171, "C23": 71.0, "C33": 288, "C44": 63.1, "C55": 80.0, "C66": 59.7, "C15": -34.5, "C25": -2.9, "C35": -28.8, "C46": -10.5}, "density_g_per_cm3": 4.74, "hydrostatic_bulk_modulus_GPa": 101, "bulk_modulus_bounds_GPa": [101, 113], "shear_modulus_bounds_GPa": [63.8, 70.1], "universal_anisotropy_index": 0.61, "bulk_over_shear_modulus": 1.6, "young_moduli_along_x_y_z_GPa": [137, 137, 246], "linear_compressibilities_along_x_y_z_per_TPa": [4.36, 3.5, 1.99], "longitudinal_sound_speed_km_per_s": 6.44, "transverse_sound_speed_km_per_s": 3.76, "mean_sound_speed_km_per_s": 4.17, "debye_temperature_K": 524, "minimum_lattice_thermal_conductivity_W_per_m_K": 1.4}, "structure": {"cell": {"a": 9.84, "b": 5.405, "c": 5.899, "beta": 122.33}, "sites": [["Ge", "4a", 0, 0.0728, 0], ["Ge", "4a", 0.1722, 0.4167, 0.491], ["O", "4a", 0.1697, 0.1238, 0.6235], ["N", "4a", 0.0807, 0.3833, 0.1259], ["N", "4a", 0.3807, 0.4798, 0.1396]], "relaxed_in": "r²SCAN", "starting_structure": "a calculated one from the Alexandria database"}, "ground_state": {"method": "r²SCAN", "program": "dft", "energy_above_hull_meV_per_atom": 36, "magnetic_order": "none"}, "notes_on_the_results": {"notes": ["The remaining notes are on the crystal's structure and ground state.", "Another structure of this formula, a measured one (COD 1001224) in space group Cmc2_1, lies 31 meV per atom below the crystal."]}, "run_times": {"this_property": ["r²SCAN relaxation in a fixed cell for the elastic constants, 9 runs (10 atoms, 135 k-points): from 6 s (4 steps) to 30 s (5 steps) on 16 vCPUs, summing to 1.9 min."]}}